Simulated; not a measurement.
{"formula": "Ti5RhZn4", "space_group": "P4/mmm", "property": "orbital make-up of the electronic states", "method": {"name": "r²SCAN, with Löwdin's projections of the states", "program": "our DFT code", "known_error": "In our tests on 61 crystals, our DFT code and VASP agreed within 0.05 eV on a centre and 1 point on a share nine times in ten, but another choice of orbitals often changes a share by 10 to 60% of itself, and typically moves a centre by 0.1 eV, or by 0.3 for an early metal's d and 0.7 for a metal's p."}, "notes": ["Our DFT code projects the states on free atoms' orbitals, made orthogonal by Löwdin's method, and our own script averages over energy, so counts and shares are approximate.", "A shell's centre is the mean energy of the middle 80% of its filled states, over all its element's atoms, and its marks are the means around their 10% and 90% points. Its count includes its share of the bonds, so a formally empty shell has one too.", "In our tests against measurement (in arXiv:1505.05245 and arXiv:2007.11150), r²SCAN put the d states of Zn and Cd 1.6 to 3.2 eV too high.", "Energies are from the Fermi level, and states are counted down to −12 eV, or −17 for Ti 3d and Zn 3d. A shell may have gaps between its marks, so its centre is a mean and needn't be a level. Weight in a distant band can pull a mark far out, and the centre too.", "Densities of states are of both spins, and are converged to about 5%, except beside narrow peaks and in dips. Those at the Fermi level are averaged over about 0.1 eV, so beside a steep edge they take in its tail.", "The rest of the states lies in shells that aren't named, such as most elements' outer s, or in no orbital, as between the atoms. Most metals' empty p shells aren't projected on, so their neighbours' counts and shares take in part of that weight."], "caution": "The crystal's structure or ground state is in some doubt; see the notes after the results.", "values": {"filled_shells": {"Ti 3d": {"electrons_per_atom": 3.1, "centre_eV": -1.73, "lower_mark_eV": -4.7, "upper_mark_eV": -0.4}, "Rh 4d": {"electrons_per_atom": 8.3, "centre_eV": -3.54, "lower_mark_eV": -4.8, "upper_mark_eV": -2.0}, "Zn 3d": {"electrons_per_atom": 9.9, "centre_eV": -7.46, "lower_mark_eV": -7.7, "upper_mark_eV": -7.2}}, "states_at_the_fermi_level_per_eV_per_atom": 0.53, "mean_states_per_eV_per_atom_in_ranges_from_the_fermi_level": {"−1.5 to 0 eV": 0.74, "−0.3 to 0 eV": 0.51, "0 to 0.3 eV": 0.84, "0 to 1.5 eV": 1.2}, "shares_at_the_fermi_level_percent": {"Ti 3d": 75, "Rh 4d": 13, "Zn 3d": 1, "the rest": 11}, "states_at_the_fermi_level_per_eV_per_atom_of_its_element": {"Ti 3d": 0.8, "Rh 4d": 0.71, "Zn 3d": 0.011}}, "structure": {"cell": {"a": 3.127, "c": 15.469}, "sites": [["Ti", "1a", 0, 0, 0], ["Ti", "2g", 0, 0, 0.2013], ["Ti", "2g", 0, 0, 0.4027], ["Rh", "1d", 0.5, 0.5, 0.5], ["Zn", "2h", 0.5, 0.5, 0.1004], ["Zn", "2h", 0.5, 0.5, 0.3018]], "relaxed_in": "r²SCAN", "starting_structure": "a calculated one from the Alexandria database"}, "ground_state": {"method": "r²SCAN", "program": "our DFT code", "energy_above_hull_meV_per_atom": 56, "magnetic_order": "antiferromagnetic", "kind_of_order_is_decided_in_this_method": false}, "notes_on_the_results": {"notes": ["Within 1.5 eV of the Fermi level the density of states, per eV and atom and averaged over about 0.1 eV, is highest (1.59) at +1.10 eV. Within 1.5 eV of the Fermi level it is lowest (0.45) at −0.10 eV.", "The remaining notes are on the crystal's structure and ground state.", "The magnetic order is undecided, since the lowest states are too close to rank with confidence. DFT often gives a metal weak moments that the real one lacks, so this one's may not be real."]}, "run_times": {"this_property": ["Our DFT code, r²SCAN single point with density of states (20 atoms, 363 k-points, 1,323-point k-mesh for the density of states, spin-polarised): 77 s on 16 vCPUs (AMD EPYC)."]}}